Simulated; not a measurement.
{"formula": "Ba2LaWO6", "space_group": "C2/m", "property": "electronic permittivity and Born charges", "method": {"name": "HSE06 perturbation theory, with the ions held, on the structure from r²SCAN+U (U = 3 eV on W), in its magnetic order and averaged over that order's domains", "program": "dft", "known_error": "In our tests of HSE06 on 15 magnetic insulators, beside four in which it gave no value or didn't finish, the electronic permittivity was typically 6% from the measured one, and no crystal's mean error was much over 10%, except in two compounds of Eu, whose values were 20 and 51% too high, but no tested crystal had a moment on a 4d or 5d metal."}, "notes": ["The indices and the reflectance, at normal incidence, hold well below the gap and above the vibrations, and the polarisability is by Clausius and Mossotti's relation. A single permittivity is a mean over directions, and the single index and the reflectance follow from the mean electronic permittivity. The principal indices are listed lowest first, and the birefringence is their spread.", "Tensors have x along a and y in the plane of a and b, and a Born tensor is that of the atom at its site's listed position, with a row for each direction of the field. An element's sites are numbered in the structure's order.", "The structure's stability wasn't tested in HSE06.", "The values leave out spin–orbit coupling.", "The remaining notes are on the crystal's structure and ground state.", "The gap in r²SCAN+U may be too narrow, but a U on Mo or W can also open a gap in a crystal that is really a metal.", "The magnetic orders were compared without spin–orbit coupling, which is strong on W, and can change which is lowest.", "r²SCAN+U can choose the wrong magnetic order, or give one to a crystal that really has none.", "A U can give moments to a compound with one d electron that really has none, as it does the metal SrVO₃, and VO₂, whose ions really pair."], "caution": "Some of these results are doubtful; see the notes after them.", "structure": {"cell": {"a": 10.447, "b": 6.116, "c": 6.171, "beta": 125.48}, "sites": [["Ba", "4i", 0.2473, 0, 0.7378], ["La", "2a", 0, 0, 0], ["W", "2d", 0, 0.5, 0.5], ["O", "4i", 0.2801, 0, 0.2124], ["O", "8j", 0.038, 0.2669, 0.3101]], "relaxed_in": "r²SCAN+U (U = 3 eV on W)", "starting_structure": "a calculated one from the Alexandria database"}, "values": {"electronic_permittivity": 4.56, "refractive_index": 2.13, "principal_refractive_indices": [2.076, 2.161, 2.166], "birefringence": 0.09, "reflectance_below_the_gap": 0.131, "electronic_polarisability_Å3_per_formula_unit": 20.8, "electronic_permittivity_tensor": [[4.42, 0, -0.17], [0, 4.69, 0], [-0.17, 0, 4.56]], "born_charges_e": [{"site": "Ba", "mean": 2.72, "tensor": [[2.73, 0, 0.03], [0, 2.67, 0], [-0.05, 0, 2.74]]}, {"site": "La", "mean": 4.87, "tensor": [[4.6, 0, -0.51], [0, 4.84, 0], [0.24, 0, 5.16]]}, {"site": "W", "mean": 6.3, "tensor": [[6.53, 0, 0.82], [0, 5.81, 0], [0.76, 0, 6.57]]}, {"site": "O1", "mean": -2.84, "tensor": [[-3.5, 0, -1.5], [0, -1.68, 0], [-1.53, 0, -3.33]]}, {"site": "O2", "mean": -2.73, "tensor": [[-2.4, 0.94, 0.66], [0.87, -3.16, -1.06], [0.54, -1.01, -2.64]]}]}, "ground_state": {"method": "r²SCAN+U", "program": "dft", "energy_above_hull_meV_per_atom": 29, "magnetic_order": "antiferromagnetic"}, "notes_on_the_results": {"notes": ["Where the gap without exact exchange is narrow or closed, as it is here, HSE06's electronic permittivity can be far off.", "The remaining notes are on the crystal's structure and ground state.", "The lowest calculated mixture of competing phases rests on the fitted energy of W, with which that metal's compounds are usually off by 0.1 eV for each of its atoms, and seldom by over 0.3. Alloys and other metal-rich compounds of W are left out in r²SCAN+U, and one of them might lower the mixture."]}, "run_times": {"this_property": ["HSE06 single point (20 atoms, 24 k-points, spin-polarised): 8.0 min on 16 vCPUs (AMD EPYC).", "HSE06 DFPT permittivity and Born charges with their ground state (20 atoms, 24 k-points, further k-points of its own for the field's response, spin-polarised): 6.9 min on 32 vCPUs (AMD EPYC).", "Together these used 5.8 vCPU-hours."]}}